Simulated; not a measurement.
{"formula": "Pt2Si3", "space_group": "P6_3/mmc", "property": "surface energy and work function", "of": {"face": "(1 0 -1 0)", "termination": "half a plane of Si, with PtSi at 1.13 Å beneath it as cut"}, "method": {"name": "r²SCAN on a slab", "program": "dft", "known_error": "In our r²SCAN tests, work functions were 0.2 eV too low on average and up to 0.7 (37 faces of 16 crystals), and five elements' mean surface energies within 21% of measurement; compounds' are untested."}, "notes": ["The surface stress is rough: in our test on one face of a metal, it went from 0.8 to 1.9 N/m with the mesh and the thickness.", "The cut leaves half of one plane on each side, and a face that ends in a whole plane can have very different values.", "The cut breaks 17.0 Pt–Si (2.42 to 2.63 Å) bonds per nm², for the two new faces together.", "The slab is bare and stoichiometric. A learned potential (PET-OMat) chose its cut and starting positions, from which r²SCAN relaxed it. A reconstruction may have been missed, and no other thickness was tried.", "The values leave out spin–orbit coupling."], "values": {"surface_energy_J_per_m2": 1.14, "work_function_eV": 4.93, "tensile_surface_stress_averaged_over_directions_N_per_m": -0.8, "outer_atoms_move_out_from_slab_middle_A": {"Si": -0.45}}, "structure": {"cell": {"a": 3.91, "c": 12.011}, "sites": [["Pt", "4f", "1/3", "2/3", 0.1369], ["Si", "2b", 0, 0, 0.25], ["Si", "4f", "1/3", "2/3", 0.5648]], "relaxed_in": "r²SCAN", "starting_structure": "a calculated one from the Materials Project", "slab": {"atoms": 40, "thickness_A": 13.5, "surface_cell": {"a": 3.91, "b": 12.01, "gamma": 90.0}}}, "ground_state": {"method": "r²SCAN", "program": "dft", "energy_above_hull_meV_per_atom": 17, "magnetic_order": "none"}, "run_times": {"this_property": ["The learned potential PET-OMat, first guess at the structure, which DFT may not use (10 atoms): 13 s on 4 vCPUs (AMD EPYC).", "The learned potential PET-OMat, screening and relaxations of candidate slabs, 3 runs (at most 112 atoms): from 17 s (1 face) to 6.0 min (15 faces) on 16 vCPUs (AMD EPYC), summing to 7.3 min.", "r²SCAN relaxation in a fixed cell, 4 runs (cell with vacuum): from 6 s (10 atoms, 100 k-points, 4 steps) to 2.0 min (40 atoms, 30 k-points, 7 steps) on 16 vCPUs (AMD EPYC), summing to 4.9 min.", "r²SCAN single point, 4 runs: from 16 s (20 atoms, 672 k-points) to 46 s (40 atoms, 56 k-points, cell with vacuum) on 16 vCPUs (AMD EPYC), summing to 1.9 min.", "r²SCAN single point, 4 runs (10 atoms): from 16 s (196 k-points, cell with vacuum) to 2.9 min (1,232 k-points) on 4 vCPUs (AMD EPYC), summing to 5.6 min.", "Together these used 4.1 vCPU-hours.", "These runs were for 4 cuts of its faces together."]}}